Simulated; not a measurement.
{"formula": "BaBiSbO6", "space_group": "P-31c", "property": "point defect", "of": {"defect": "Sb vacancy"}, "method": {"name": "HSE06 supercell at one k-point, with the atoms held where r²SCAN left them after a search in PBEsol, and corrected for its size", "program": "VASP 6.6.1, with our DFT code for the band gap and the permittivities, and pydefect 0.10.1 for the correction"}, "notes": ["Charges from +3 to −5 were calculated, in a supercell of 54 atoms whose images lie 9.5 Å apart. There, at one mean-value k-point, away from Γ, VASP relaxed 74 defect structures with PBEsol, and then, with r²SCAN, the best at each charge that the defect held. A relaxation stops, often at its first step in the second functional, once it is predicted to gain under 4 meV more in the first or 8 meV in the second, and that gain is counted. One that runs out of steps may have up to 50 meV left. The size correction (after Kumagai and Oba) uses a static permittivity of 8.1 to 11.6 by axis.", "Each charge's spin was chosen at a k-point that splits degenerate levels, and in PBEsol unless another came close there, so a higher one may be the true one. Only the nearest neighbours are listed, so longer bonds may be left out.", "The remaining notes are on the crystal's structure and ground state.", "The gap in r²SCAN is typically 20 to 30% too narrow, by our tests."], "caution": "Some of these results are doubtful; see the notes after them.", "values": {"host_band_gap_eV": 3.36, "stable_charges": null, "transition_levels": [{"charges": "+3/+2", "above_valence_band_eV": 0.97, "below_conduction_band_eV": 2.39}, {"charges": "+2/+1", "above_valence_band_eV": 1.38, "below_conduction_band_eV": 1.98}, {"charges": "+1/0", "above_valence_band_eV": 2.22, "below_conduction_band_eV": 1.14}, {"charges": "0/-5", "above_valence_band_eV": null, "below_conduction_band_eV": null}]}, "structure": {"cell": {"a": 5.469, "c": 11.574}, "sites": [["Ba", "2b", 0, 0, 0], ["Bi", "2c", "1/3", "2/3", 0.25], ["Sb", "2d", "2/3", "1/3", 0.25], ["O", "12i", 0.0149, 0.39, 0.6507]], "relaxed_in": "r²SCAN", "starting_structure": "a calculated one from the Alexandria database"}, "ground_state": {"method": "r²SCAN", "program": "our DFT code", "energy_above_hull_meV_per_atom": 3, "magnetic_order": "none"}, "notes_on_the_results": {"notes": ["VASP then ran HSE06 on nine of the defect's structures and on the perfect cell, with the atoms held. Those are the states that were stable in r²SCAN or might become so, and the hybrid hasn't tested any other charge. The valence-band top is the perfect cell's highest level, moved by r²SCAN's step from its k-point to the true top, and the gap of 3.4 eV is HSE06's by our DFT code. These values leave out spin–orbit coupling, which widens the ground state's gap by 0.03 eV.", "The study in r²SCAN has these doubts. The closed shell at a charge of −1 came out unstable beside a stable open one, from whose structure it wasn't started. So a lower form or spin of it may have been missed, and its energy and levels aren't settled. The closed shell at a charge of −3 came out unstable beside a stable open one, from whose structure it wasn't started. So a lower form or spin of it may have been missed, and its energy and levels aren't settled. The hybrid ran only on its structures, so a level beside a charge of −1 and −3 isn't settled here either.", "As the Fermi level rises through the gap, the defect's charge seems to go from +3 to +2, then +1, then 0, then −5. (+3/+2) lies 0.97 eV above the valence-band top and 2.39 eV below the conduction-band bottom. (+2/+1) lies 1.38 eV above the valence-band top and 1.98 eV below the conduction-band bottom. (+1/0) lies 2.22 eV above the valence-band top and 1.14 eV below the conduction-band bottom. (0/−5) isn't settled, and came out 3.10 eV above the valence-band top and 0.26 eV below the conduction-band bottom. It takes more than one electron at once (negative U), and there the charge −1 lies 0.33 eV higher, −2 lies 0.17 eV higher, −3 lies 0.80 eV higher and −4 lies 0.63 eV higher.", "Counting from the valence-band top, the study from r²SCAN's energies, in the same gap, has (+3/+2) at 0.81 eV; (+2/+1) at 1.41 eV; (+1/0) at 2.28 eV; (0/−2) at 3.04 eV; (−2/−5) at 3.19 eV. Not all of that study's levels are settled.", "At a charge of −5, one O atom nearby moves 2.0 Å, into the empty site, and then has 2 O at 1.45 Å, while one other O atom moves 1.0 Å away from the site. At a charge of 0, with one unpaired electron and 61% of the atoms' spin on four O, one O atom nearby moves 1.6 Å, and then has 2 O at 1.42 Å, while one other O atom moves 1.5 Å, and 6 atoms have between them formed 4 O–O bonds of 1.40 to 1.43 Å. At a charge of +1, one O atom nearby moves 1.6 Å, and then has 2 O at 1.42 to 1.44 Å, while one other O atom moves 1.6 Å, and 6 atoms have between them formed 4 O–O bonds of 1.41 to 1.45 Å. At a charge of +2, with one unpaired electron and 77% of the atoms' spin on six O, one O atom nearby moves 1.7 Å, and then has 2 O at 1.39 Å, while one other O atom moves 1.6 Å, and 6 atoms have between them formed 4 O–O bonds of 1.39 Å. At a charge of +3, with four unpaired electrons and 82% of the atoms' spin on six O, one O atom nearby moves 3.2 Å, into the empty site, and then has 1 O at 1.23 Å, while 3 other O atoms move 2.0 to 3.0 Å, and 6 atoms have between them formed 3 O–O bonds of 1.23 to 1.29 Å.", "At a charge of −2, HSE06 leaves a force of 2.0 eV/Å, net of any in the perfect cell, on an atom of a localised state that misses being stable by 0.17 eV, so that state might gain up to some tenths of an eV by relaxing.", "At a charge of −3 or above, the vacancy's holes can bond the anions around it in many ways. So further starting structures brought those anions together, or moved one towards the empty site. The most promising new structures, if any, were also relaxed in r²SCAN, and count where it finds them clearly lower. A still lower one isn't ruled out. That near the conduction-band bottom, and at so high a charge, (0/−5) may not lie in the gap at all, given the error of the correction for the cell's size. At a charge of −5 the correction for the cell's size is 2.9 eV. It takes the charge as a point, and hasn't been tested here at so high a charge, so what rests on that state is less sure than usual.", "In r²SCAN another spin lay about as low at a charge of +1. The hybrid wasn't run with that spin, so such a charge may be more stable than it seems here.", "In the study in r²SCAN, the last hole at a charge of +3 is bound hardly more deeply, if at all, than one that traps itself in the perfect crystal, which gains 0.76 eV with its self-interaction avoided. So it may belong or pass to the host, and that charge may not be stable. In such a compound of Bi, HSE06's gap may be too wide as well as too narrow, and the levels' depths err with it."], "on_the_method": {"known_error": "This sort of defect wasn't checked systematically, but donors' levels deeper than 0.1 eV were 0.3 eV from measured ones on average, and anion vacancies' 0.5 eV."}}, "run_times": {"this_property": ["Our DFT code, r²SCAN single point (18 atoms, 48 k-points): 9 s on 4 vCPUs (AMD EPYC).", "Our DFT code, HSE06 single point with band energies (18 atoms, 48 k-points, bands at 1 k-point): 61 s on 16 vCPUs (AMD EPYC).", "Our DFT code, r²SCAN single point with band energies (18 atoms, 75 k-points, bands at 4 k-points): 12 s on 4 vCPUs (AMD EPYC).", "Our DFT code, r²SCAN DFPT Γ-point phonons, permittivity and Born charges with their ground state (18 atoms, 75 k-points, further k-points of its own for the field's response): 55 s on 16 vCPUs (AMD EPYC).", "pydefect, finite-size charge corrections, 99 runs: 2 to 4 s each on 4 vCPUs, summing to 3.7 min.", "Its runs, timed or not, include those on the perfect crystal, and the semilocal search for the defect's structures."]}}